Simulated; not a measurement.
{"formula": "Rh4Pt2Sn2B", "space_group": "I4/mmm", "property": "Bader charges", "method": {"name": "r²SCAN, with Bader's analysis of the density", "program": "our DFT code", "known_error": "In our tests on over 100 crystals, our DFT code's and VASP's mean charges of an element differed by 0.01 e in the median, and by about 0.3 e at most, in perchlorates, where our DFT code's match a calculation with all the electrons."}, "notes": ["A Bader charge is not an oxidation state: in a salt it's usually smaller, and in an alloy it also counts how the atoms share the space.", "Our own script averages the atoms' charges, and gives any maximum of the density on a bond between two like atoms of a non-metal or metalloid to those atoms.", "Electrons between the atoms, as in an electride, count as an atom's unless the density has a maximum there.", "The values leave out spin–orbit coupling."], "structure": {"cell": {"a": 5.751, "c": 7.999}, "sites": [["Rh", "8h", 0.2532, 0.2532, 0], ["Pt", "4e", 0, 0, 0.2597], ["Sn", "4d", 0, 0.5, 0.25], ["B", "2a", 0, 0, 0]], "relaxed_in": "r²SCAN", "starting_structure": "a calculated one from the Alexandria database"}, "values": {"mean_charges_e": {"Rh": -0.26, "Pt": -0.64, "Sn": 0.99, "B": 0.34}, "mean_basin_volumes_Å3": {"Rh": 15.4, "Pt": 17.8, "Sn": 14.9, "B": 5.2}}, "ground_state": {"method": "r²SCAN", "program": "our DFT code", "energy_above_hull_meV_per_atom": 0, "magnetic_order": "none"}, "run_times": {"this_property": ["Our DFT code, r²SCAN single point with Bader charges (9 atoms, 9×9×9 k-mesh): 25 s on 4 vCPUs (AMD EPYC)."]}}